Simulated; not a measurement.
{"formula": "ZnInGaO4", "space_group": "R3m", "property": "a dopant's or impurity's charge states, levels and formation energy", "of": {"defect": "Mn on In's site"}, "series": ["Guests on In's site in ZnInGaO4 (R3m)", "Mn on In's site in different crystals"], "results": {"r²SCAN": {"method": {"name": "r²SCAN supercell at one k-point, searched from several starting structures in PBEsol, corrected for its size, and set against HSE06's band edges", "program": "VASP 6.6.1 for the supercells and the alignment of the band edges, and our DFT code for the host's permittivities, gap in HSE06 and competing phases, with our own scripts for the search, the relaxations and the size correction", "known_error": "As it's run here, against 45 measured levels of 3d metals on a site (19 in Si or Ge), this method was 0.21 eV off on average, or 17% of the gap (101% at worst), and mostly too high, where guessing mid-gap is 24% off. Any that it didn't find in the gap (8) count as at its edge. That missed our pass mark, since it often mistook the change from one guest to another. As it's run here, 30 levels of 3d metals were 0.19 eV from measured ones on average, or 22% of their mean depth, and mostly too high. Any that it didn't find in the gap (1) count as at its edge. The tests of the method as it's run here weren't blind: the calculation, and our rules for which values count, were refined after results on those cases had been seen, though nothing was fitted to them. With earlier builds and no larger supercell, a blind test passed our mark on 28 levels of Ti to Cu, nearly all in tetrahedral semiconductors, whose depths were 0.18 eV from measured ones on average (21% of the mean depth), though both in gaps of over 3.5 eV were 0.8 eV too high. Formation energies were checked only for 8 interstitial 3d metals in Si, and were 0.43 eV (16%) from measured ones on average, and mostly too low.", "formation_energies": "They are VASP's, and aren't shifted to our DFT code's, since no repeat in that code gave one. Only one of the host's elements is set by our DFT code's formation energy of the host. VASP's PAW files here are lighter, and on 247 binary compounds such files' formation energies differed from our DFT code's by 2% on average, but by up to 0.6 eV an ion in oxides."}, "values": {"stable_charges": null, "transition_levels": null, "formation_energy_with_fermi_level_at_valence_band_top_eV": null, "formation_energy_with_fermi_level_in_mid_gap_eV": null}}, "HSE06": {"method": {"name": "HSE06 supercell at one k-point, with the atoms relaxed from where r²SCAN left them after a search in PBEsol, and corrected for its size", "program": "Our DFT code, after the semilocal runs in VASP 6.6.1, with our own scripts for the search, the relaxations and the size correction", "known_error": "As it's run here, against 45 measured levels of 3d metals on a site (19 in Si or Ge), this method was 0.18 eV off on average, or 16% of the gap (101% at worst), where guessing mid-gap is 24% off. Any that it didn't find in the gap (7) count as at its edge. That missed our pass mark, since it often mistook the change from one guest to another. As it's run here, 30 levels of 3d metals were 0.18 eV from measured ones on average, or 21% of their mean depth. Any that it didn't find in the gap (5) count as at its edge. The tests of the method as it's run here weren't blind: the calculation, and our rules for which values count, were refined after results on those cases had been seen, though nothing was fitted to them."}, "values": {"stable_charges": null, "transition_levels": null}}, "DD-RSH-CAM": {"method": {"name": "DD-RSH-CAM supercell at one k-point, with the atoms relaxed from where r²SCAN left them after a search in PBEsol, and corrected for its size", "program": "Our DFT code, after the semilocal runs in VASP 6.6.1, with our own scripts for the search, the relaxations and the size correction", "known_error": "As it's run here, against 42 measured levels of 3d metals on a site (19 in Si or Ge), this method was 0.23 eV off on average, or 19% of the gap (89% at worst), where guessing mid-gap is 24% off. Any that it didn't find in the gap (7) count as at its edge. That missed our pass mark, since it often mistook the change from one guest to another. It gave no value for 3 more. As it's run here, 27 levels of 3d metals were 0.44 eV from measured ones on average, or 51% of their mean depth. We count that as a miss. Any that it didn't find in the gap (7) count as at its edge. It gave no value for 3 more, which may be the harder ones. The tests of the method as it's run here weren't blind: the calculation, and our rules for which values count, were refined after results on those cases had been seen, though nothing was fitted to them."}, "values": {"stable_charges": null, "transition_levels": null}}}, "agreement": "No functional gave this defect settled charges or levels, so there are none to compare. At a charge of +2 their spins differ, with a net moment of 0 μB in r²SCAN, 2 μB in HSE06 and 2 μB in DD-RSH-CAM.", "explaining_quantities": {"about": "These are for the first supercell, and the charges that came out stable, except those whose energy is only an estimate. Each functional relaxes from the last one's structure, and stops once it's predicted to gain under 8 meV more (16 in r²SCAN, after its first step), so distances may be a few hundredths of an Å off its own minimum, or still the last one's. One k-point can split bonds that should be equal, by as much as 6% for a soft centre in a narrow gap, and so a splitting of that size doesn't show a real distortion. A guest's move off its site may be false too. Orbitals are Kohn–Sham ones at the supercell's one k-point, which misses the band edges, and count from that functional's own valence-band top with no correction for the cell's charge, so they aren't transition levels. The nearest atoms needn't all be bonded.", "host_band_edges_on_r²SCAN's_structure_with_the_mean_potentials_aligned": {"r²SCAN": {"valence_band_top_eV": 0.0, "conduction_band_bottom_eV": 1.76}, "HSE06": {"valence_band_top_eV": -0.96, "conduction_band_bottom_eV": 2.07}}, "r²SCAN": {"moments_and_shares": "within VASP's atomic spheres", "nearest_atoms_of_the_replaced_atom_Å": {"O": [2.18, 2.19, 2.19, 2.19, 2.19, 2.19]}, "by_charge": {"+1": {"is_settled": false, "nearest_atoms_Å": {"O": [1.95, 1.95, 1.96, 1.97, 1.97, 1.98]}, "guest_off_its_site_Å": 0.01, "largest_move_of_a_host_atom_Å": 0.25, "the_cell's_moment_μB": 3, "moment_on_the_guest_μB": 2.99, "highest_filled_orbital": {"eV": -0.16, "percent_on_the_guest": 0}, "lowest_empty_orbital": {"eV": 1.93, "percent_on_the_guest": 58}}, "0": {"is_settled": false, "nearest_atoms_Å": {"O": [1.99, 1.99, 2.0, 2.01, 2.22, 2.24]}, "guest_off_its_site_Å": 0.02, "largest_move_of_a_host_atom_Å": 0.21, "the_cell's_moment_μB": 4, "moment_on_the_guest_μB": 3.78, "highest_filled_orbital": {"eV": 1.1, "percent_on_the_guest": 56}, "lowest_empty_orbital": {"eV": 2.14, "percent_on_the_guest": 62}}, "-1": {"is_settled": false, "nearest_atoms_Å": {"O": [2.19, 2.2, 2.21, 2.22, 2.23, 2.24]}, "guest_off_its_site_Å": 0.03, "largest_move_of_a_host_atom_Å": 0.04, "the_cell's_moment_μB": 5, "moment_on_the_guest_μB": 4.54, "highest_filled_orbital": {"eV": 1.85, "percent_on_the_guest": 70}, "lowest_empty_orbital": {"eV": 2.84, "percent_on_the_guest": 1}}}}, "HSE06": {"moments_and_shares": "Hirshfeld's and Voronoi's, in our DFT code", "nearest_atoms_of_the_replaced_atom_Å": {"O": [2.18, 2.18, 2.18, 2.18, 2.19, 2.19]}, "by_charge": {"+1": {"is_settled": false, "nearest_atoms_Å": {"O": [1.95, 1.95, 1.96, 1.96, 1.96, 1.98]}, "guest_off_its_site_Å": 0.01, "largest_move_of_a_host_atom_Å": 0.24, "the_cell's_moment_μB": 3, "moment_on_the_guest_μB": 3.03, "highest_filled_orbital": {"eV": -0.17, "percent_on_the_guest": 0}, "lowest_empty_orbital": {"eV": 3.26, "percent_on_the_guest": 50}}, "0": {"is_settled": false, "nearest_atoms_Å": {"O": [1.99, 1.99, 2.0, 2.01, 2.23, 2.25]}, "guest_off_its_site_Å": 0.01, "largest_move_of_a_host_atom_Å": 0.21, "the_cell's_moment_μB": 4, "moment_on_the_guest_μB": 3.77, "highest_filled_orbital": {"eV": 0.75, "percent_on_the_guest": 34}, "lowest_empty_orbital": {"eV": 3.73, "percent_on_the_guest": 56}}, "-1": {"is_settled": false, "nearest_atoms_Å": {"O": [2.21, 2.21, 2.22, 2.23, 2.23, 2.24]}, "guest_off_its_site_Å": 0.02, "largest_move_of_a_host_atom_Å": 0.04, "the_cell's_moment_μB": 5, "moment_on_the_guest_μB": 4.6, "highest_filled_orbital": {"eV": 1.54, "percent_on_the_guest": 53}, "lowest_empty_orbital": {"eV": 4.14, "percent_on_the_guest": 1}}}}, "DD-RSH-CAM": {"moments_and_shares": "Hirshfeld's and Voronoi's, in our DFT code", "nearest_atoms_of_the_replaced_atom_Å": {"O": [2.18, 2.18, 2.18, 2.18, 2.19, 2.19]}, "by_charge": {"+2": {"is_settled": false, "nearest_atoms_Å": {"O": [1.89, 1.93, 1.93, 1.95, 1.98, 1.98]}, "guest_off_its_site_Å": 0.11, "largest_move_of_a_host_atom_Å": 0.45, "the_cell's_moment_μB": 2, "moment_on_the_guest_μB": 3.24, "highest_filled_orbital": {"eV": -0.12, "percent_on_the_guest": 0}, "lowest_empty_orbital": {"eV": 3.62, "percent_on_the_guest": 1}}, "+1": {"is_settled": false, "nearest_atoms_Å": {"O": [1.95, 1.95, 1.96, 1.96, 1.96, 1.98]}, "guest_off_its_site_Å": 0.01, "largest_move_of_a_host_atom_Å": 0.24, "the_cell's_moment_μB": 3, "moment_on_the_guest_μB": 3.3, "highest_filled_orbital": {"eV": -0.1, "percent_on_the_guest": 0}, "lowest_empty_orbital": {"eV": 4.64, "percent_on_the_guest": 47}}, "0": {"is_settled": false, "nearest_atoms_Å": {"O": [1.99, 1.99, 2.0, 2.01, 2.23, 2.25]}, "guest_off_its_site_Å": 0.01, "largest_move_of_a_host_atom_Å": 0.21, "the_cell's_moment_μB": 4, "moment_on_the_guest_μB": 3.85, "highest_filled_orbital": {"eV": 0.4, "percent_on_the_guest": 17}, "lowest_empty_orbital": {"eV": 5.54, "percent_on_the_guest": 6}}, "-1": {"is_settled": false, "nearest_atoms_Å": {"O": [2.22, 2.23, 2.23, 2.24, 2.25, 2.25]}, "guest_off_its_site_Å": 0.01, "largest_move_of_a_host_atom_Å": 0.06, "the_cell's_moment_μB": 5, "moment_on_the_guest_μB": 4.67, "highest_filled_orbital": {"eV": 1.0, "percent_on_the_guest": 34}, "lowest_empty_orbital": {"eV": 5.63, "percent_on_the_guest": 1}}}}}, "structure": {"host": {"relaxed_in": "r²SCAN", "relaxed_by": "our DFT code", "cell": {"a": 3.311, "c": 25.765}, "sites": [["Zn", "3a", 0, 0, 0], ["In", "3a", 0, 0, 0.2157], ["Ga", "3a", 0, 0, 0.4317], ["O", "3a", 0, 0, 0.0977], ["O", "3a", 0, 0, 0.3553], ["O", "3a", 0, 0, 0.5074], ["O", "3a", 0, 0, 0.9235]], "starting_structure": "a calculated one from the Materials Project"}, "defect_in_r²SCAN": {"supercell_vectors_Å": [[-4.966, -8.601, 0.0], [4.966, -8.601, 0.0], [-1.655, -4.779, 8.588]], "the_16_nearest_atoms_from_the_guest_by_charge_Å": {"+1, not settled": [["O", 0.01, -1.68, 1.0], ["O", 1.46, 0.83, 1.0], ["O", -1.45, 0.84, 1.02], ["O", -0.01, 1.68, -1.03], ["O", -1.45, -0.83, -1.03], ["O", 1.47, -0.85, -1.04], ["O", 0.0, 0.0, -3.19], ["In", -3.28, 0.0, -0.02], ["In", -1.64, 2.84, -0.02], ["In", -1.64, -2.85, -0.02], ["In", 1.65, 2.85, -0.02], ["In", 1.65, -2.85, -0.03], ["In", 3.29, -0.01, -0.03], ["Zn", 0.01, -1.87, 2.99], ["Zn", 1.63, 0.93, 2.99], ["Zn", -1.61, 0.93, 3.04]], "0, not settled": [["O", 1.51, 0.84, 0.99], ["O", -1.49, -0.85, -1.02], ["O", 0.03, -1.74, 1.0], ["O", -0.01, 1.73, -1.03], ["O", -1.67, 0.97, 1.09], ["O", 1.68, -0.97, -1.11], ["O", 0.04, -0.02, -3.15], ["In", -1.63, -2.84, -0.02], ["In", 1.65, 2.83, -0.02], ["In", -1.66, 2.83, 0.02], ["In", -3.28, 0.02, 0.03], ["In", 1.67, -2.84, -0.02], ["In", 3.3, -0.03, -0.03], ["Zn", 1.62, 0.93, 2.97], ["Zn", 0.0, -1.87, 2.97], ["Ga", -1.6, -0.95, -3.01]], "-1, not settled": [["O", 0.0, -1.93, 1.02], ["O", 1.68, 0.97, 1.03], ["O", -1.69, 0.98, 1.03], ["O", 0.0, 1.93, -1.1], ["O", -1.68, -0.97, -1.11], ["O", 1.68, -0.97, -1.11], ["O", 0.0, 0.0, -3.1], ["In", 1.64, -2.85, -0.03], ["In", 3.29, 0.01, -0.03], ["In", -1.65, 2.85, -0.03], ["In", -3.3, 0.0, -0.03], ["In", -1.65, -2.86, -0.02], ["In", 1.65, 2.85, -0.02], ["Zn", -0.01, -1.91, 2.97], ["Zn", -1.65, 0.95, 2.97], ["Zn", 1.65, 0.96, 2.97]]}}}, "notes": {"on all the methods": ["Charges from +4 to −2 were calculated, in a supercell of 63 atoms whose images lie 9.9 Å apart. There, at one mean-value k-point, away from Γ, VASP relaxed 46 defect structures with PBEsol, and then, with r²SCAN, the best at each charge that the defect held. A relaxation stops, often at its first step in the second functional, once it is predicted to gain under 4 meV more in the first or 8 meV in the second (16 after its first step), and that gain is counted. One that runs out of steps may have up to 50 meV left. The size correction (after Kumagai and Oba) uses a static permittivity of 9.4 to 13.0 by axis.", "Only the nearest neighbours are listed, so longer bonds may be left out.", "Every value leaves out spin–orbit coupling, which in r²SCAN narrows the host's gap by 0.02 eV (1%).", "The host was relaxed with its symmetry kept. On a coarser k-mesh that both codes took, VASP's gap with the supercell's PAW files differs from our DFT code's in HSE06 by −0.051 eV (−1.7%), and in DD-RSH-CAM by −0.065 eV (−1.5%). The conduction-band bottom is set by our DFT code's gap, so depths below it from VASP's cells would change by as much against VASP's own.", "DD-RSH-CAM's share of exact exchange comes from the electronic permittivity in r²SCAN, and wasn't made self-consistent. Fitted to the screening in the random-phase approximation on r²SCAN's bands, its inverse range is 1.45 Å⁻¹.", "The search can miss a lower structure. In the quickest 59 settled defects of a random sample, twelve further random starting structures at each charge that they held lowered the least energy at some Fermi level by over 0.1 eV in 8, in r²SCAN's first supercell, and by up to 1.3 eV (26% of that gap). This record's search had no such random structures.", "To scale any error here, 0.1 eV is 3.3% of this crystal's gap in HSE06. The tests and other runs of ours that the methods' notes cite mostly used earlier builds of the programs."], "on r²SCAN": ["At a charge of +2, HSE06's search found another spin lower, by up to 2.21 eV. That may not have been run or counted in r²SCAN, so its energy there may be too high, and a level wrong or missing.", "The band edges are HSE06's, by our DFT code, 3.0 eV apart, with the top placed by VASP. Aligned by the mean electrostatic potential, HSE06's valence-band top lies 0.96 eV below r²SCAN's, and its conduction-band bottom 0.32 eV above r²SCAN's, whose gap is 1.76 eV with the supercell's settings. Unless it is said below, a deep level stays put while those edges move, so its depth changes by that edge's shift.", "The defect's levels aren't settled, since at a charge of +4 a run didn't finish or didn't settle.", "The study goes on without counting those runs of the defect, so none of the numbers below is settled. That leaves no calculated state at a charge of +4, though one there may be stable. It may lie far lower, so any formation energy below may be far too high, and any charge beyond those that were calculated is a guess. As the Fermi level rises through the gap, the defect's charge goes from +1 to 0, then −1. (+1/0) lies 2.18 eV above the valence-band top and 0.84 eV below the conduction-band bottom. (0/−1) lies 3.00 eV above the valence-band top and 0.03 eV below the conduction-band bottom.", "At a charge of +1, with three unpaired electrons and 92% of the atoms' spin on one Mn, it has 6 O at 1.95 to 1.98 Å, where In had 6 O at 2.19 Å. At a charge of 0, with four unpaired electrons and 94% of the atoms' spin on one Mn, it has 6 O at 1.99 to 2.24 Å, where In had 6 O at 2.19 Å. At a charge of −1, with five unpaired electrons and 96% of the atoms' spin on one Mn, it has 6 O at 2.19 to 2.24 Å, where In had 6 O at 2.19 Å.", "Formation energy, not settled: 0.06 eV with the Fermi level in mid-gap (−1.45 eV at the valence-band top and 0.70 eV at the conduction-band bottom), under the conditions of growth that favour the defect most, with chemical potentials, counted from the elements at 0 K, of −1.17 eV for Mn and −0.30 eV for In, in equilibrium with solid ZnO from the Materials Project, solid In₂O₃ from the Materials Project and solid ZnMn₂O₄ from the Materials Project. Where the energy is below zero, the defect would form until it had moved the Fermi level. These energies put the crystal 22 meV per atom above its competing phases of other formulas, which is within the functional's error, so it is taken as level with them, which narrows the chemical potentials' range or fixes them.", "At a charge of 0 the defect can capture a hole from the valence-band top, which frees 2.18 eV. Its luminescence isn't settled, since its levels aren't, so these numbers are only for information. The atoms then move, by 2.2 amu^½ Å in mass-weighted distance, and give 1.05 eV to phonons, so the emission peaks at 1.13 eV. Of that relaxation, 0.31 eV is the correction for the cell's size, mostly for the ions' polarisation beyond it. The motion and its forces are only those within the cell. By the forces that set off that motion, the phonons' mean energy is 48 meV, and so the Huang–Rhys factor is 22. That makes the band 0.53 eV wide at half its height in the cold, and 0.62 eV at 300 K. The two states' parabolas cross 0.31 eV up, which is the classical barrier to capture without light. Any error in HSE06's gap passes into these energies.", "Where Mn has a partly filled d or f shell, its levels are less sure, since r²SCAN misplaces such a shell. (0/−1) lies inside r²SCAN's own conduction band, and is in the gap only if it really stays put while that edge moves to HSE06's.", "The chemical potentials rest on energies at 0 K in r²SCAN, by our DFT code, of the elements, the host and any competing phases, each relaxed within its symmetry and searched for lower magnetic states in small cells. Those phases were picked from lists of known and predicted crystals by earlier calculations and learned potentials' estimates, so one may have been missed. Unmeasured cells that seem to be only the host with a little of the guest weren't counted.", "The formation energy depends only on the difference between the two chemical potentials, and other pairs may give the same."], "on HSE06": ["The defect's levels aren't settled, since at a charge of +4 a run didn't finish or didn't settle. The study goes on without counting those runs of the defect, so none of the numbers below is settled. That leaves no calculated state at a charge of +4, though one there may be stable. It may lie far lower, so any formation energy below may be far too high, and any charge beyond those that were calculated is a guess.", "Our DFT code then relaxed the perfect cell and seven of the defect's structures in HSE06, on the same lattice. The perfect cell's atoms moved by up to 0.01 Å, which gained 0.02 eV, and the defect's structures were given the same moves beforehand. The valence-band top and the gap of 3.06 eV are HSE06's by our DFT code for the crystal's own cell, whose atoms were relaxed likewise, but on a k-mesh and with its symmetry kept. That widened the gap by 0.03 eV.", "At each structure's end our DFT code searched for a lower electronic state, with the net spin free. The atoms were held in that search, so it can miss a state that is lower only once they have moved. At a charge of +2 the state that counts is that search's, with two unpaired electrons, and lies 2.21 eV below the state with no net spin from which the search began, which is part of its gain on relaxing. At a charge of −2 it found a state 2.71 eV lower, with a net moment of 4.0 μB, which isn't counted, since a carrier is in a band or a wide orbital there, which gains too much by exchange with itself in so small a cell.", "As the Fermi level rises through the gap, the defect's charge goes from +1 to 0, then −1. (+1/0) lies 1.66 eV above the valence-band top and 1.40 eV below the conduction-band bottom. (0/−1) lies 2.67 eV above the valence-band top and 0.39 eV below the conduction-band bottom.", "Counting from the valence-band top, the study from r²SCAN's energies, in HSE06's gap of 3.03 eV on r²SCAN's structure, has (+1/0) at 2.18 eV; (0/−1) at 3.00 eV.", "At a charge of +1, with three unpaired electrons and 93% of the atoms' spin on one Mn, it has 6 O at 1.95 to 1.98 Å, where In had 6 O at 2.18 Å. At a charge of 0, with four unpaired electrons and 94% of the atoms' spin on one Mn, it has 6 O at 1.99 to 2.25 Å, where In had 6 O at 2.18 Å. At a charge of −1, with five unpaired electrons and 92% of the atoms' spin on one Mn, it has 6 O at 2.21 to 2.24 Å, where In had 6 O at 2.18 Å.", "The defect's own relaxation in HSE06 gained 2.39 eV at +2, 0.02 eV at +1, 0.02 eV at 0, 0.02 eV at −1 and 0.07 eV at −2.", "At a charge of 0 the defect can capture a hole from the valence-band top, which frees 1.66 eV. Its luminescence isn't settled, since its levels aren't, so these numbers are only for information. The atoms then move, by 2.2 amu^½ Å in mass-weighted distance, and give 1.18 eV to phonons, so the emission peaks at 0.48 eV. Of that relaxation, 0.32 eV is the correction for the cell's size, mostly for the ions' polarisation beyond it. The motion and its forces are only those within the cell. By the forces that set off that motion, the phonons' mean energy is 49 meV, and so the Huang–Rhys factor is 24. That makes the band 0.56 eV wide at half its height in the cold, and 0.66 eV at 300 K. The two states' parabolas cross 0.05 eV up, which is the classical barrier to capture without light. Any error in HSE06's gap passes into these energies.", "Where Mn has a partly filled d or f shell, its levels are less sure, since its starting structures and spins come from semilocal functionals, and a hybrid too can misplace such a shell.", "These further numbers aren't settled. Another state at a charge of +2 isn't counted, since a carrier is held only weakly or loosely, and a distortion that wasn't calculated might trap it. If it is counted, then by HSE06's own states, at +2, +1, 0, −1 and −2, the uncounted state at a charge of +2 misses being stable by 0.05 eV. The energy of so spread a hole depends on the cell. At its one k-point, the perfect crystal's highest filled level lies 0.13 eV below the valence-band top, and the hole gains up to 0.18 eV by exchange with itself."], "on DD-RSH-CAM": ["The defect's levels aren't settled, since at a charge of +4 a run didn't finish or didn't settle. The study goes on without counting those runs of the defect, so none of the numbers below is settled. That leaves no calculated state at a charge of +4, though one there may be stable. It may lie far lower, so any formation energy below may be far too high, and any charge beyond those that were calculated is a guess.", "Our DFT code then relaxed the perfect cell and seven of the defect's structures in DD-RSH-CAM, on the same lattice. The perfect cell's atoms moved by up to 0.02 Å, which gained 0.06 eV, and the defect's structures were given the same moves beforehand. The valence-band top and the gap of 4.49 eV are DD-RSH-CAM's by our DFT code for the crystal's own cell, whose atoms were relaxed likewise, but on a k-mesh and with its symmetry kept. That widened the gap by 0.06 eV. DD-RSH-CAM's share of exact exchange falls from 100% at short range to 24% at long range, which is the inverse of the crystal's electronic permittivity, and is half way between at 0.3 Å.", "At each structure's end our DFT code searched for a lower electronic state, with the net spin free. The atoms were held in that search, so it can miss a state that is lower only once they have moved. At a charge of +2 the state that counts is that search's, with two unpaired electrons, and lies 4.24 eV below the state with no net spin from which the search began, which is part of its gain on relaxing.", "As the Fermi level rises through the gap, the defect's charge goes from +2 to +1, then 0, then −1. (+2/+1) lies 0.84 eV above the valence-band top and 3.65 eV below the conduction-band bottom. (+1/0) lies 1.90 eV above the valence-band top and 2.59 eV below the conduction-band bottom. (0/−1) lies 3.19 eV above the valence-band top and 1.30 eV below the conduction-band bottom.", "Counting from the valence-band top, the study from r²SCAN's energies, in HSE06's gap of 3.0 eV, has (+1/0) at 2.18 eV; (0/−1) at 3.00 eV. That puts (+1/0) 0.84 eV and (0/−1) 0.03 eV below HSE06's conduction-band bottom.", "At a charge of +2, with two unpaired electrons and 71% of the atoms' spin on one Mn, it has 6 O at 1.89 to 1.98 Å, where In had 6 O at 2.18 Å. At a charge of +1, with three unpaired electrons and 88% of the atoms' spin on one Mn, it has 6 O at 1.95 to 1.98 Å, where In had 6 O at 2.18 Å. At a charge of 0, with four unpaired electrons and 95% of the atoms' spin on one Mn, it has 6 O at 1.99 to 2.25 Å, where In had 6 O at 2.18 Å. At a charge of −1, with five unpaired electrons and 94% of the atoms' spin on one Mn, it has 6 O at 2.24 Å, where In had 6 O at 2.18 Å.", "In DD-RSH-CAM some of the charge is in a band at a charge of −2, so that state is left out.", "The defect's own relaxation in DD-RSH-CAM gained 4.51 eV at +2, 0.02 eV at +1, 0.02 eV at 0 and 0.03 eV at −1.", "At a charge of +1 the defect can capture an electron from the conduction-band bottom, which frees 2.59 eV. Its luminescence isn't settled, since its levels aren't, so these numbers are only for information. The atoms then move, by 2.2 amu^½ Å in mass-weighted distance, and give 1.42 eV to phonons, so the emission peaks at 1.17 eV. Of that relaxation, 0.32 eV is the correction for the cell's size, mostly for the ions' polarisation beyond it. The motion and its forces are only those within the cell. By the forces that set off that motion, the phonons' mean energy is 68 meV, and so the Huang–Rhys factor is 21. That makes the band 0.73 eV wide at half its height in the cold, and 0.79 eV at 300 K. The two states' parabolas cross 0.24 eV up, which is the classical barrier to capture without light. Any error in DD-RSH-CAM's gap passes into these energies.", "Where Mn has a partly filled d or f shell, its levels are less sure, since its starting structures and spins come from semilocal functionals, and a hybrid too can misplace such a shell."]}, "run_times": ["HSE06 single point, with a search for lower states, in our DFT code (63 atoms): 171 s on 8 vCPUs (AMD EPYC).", "HSE06 relaxation, with a search for lower states, in our DFT code (63 atoms): 124 s on 8 vCPUs (AMD EPYC).", "HSE06 band edges of the host in our DFT code (7 atoms): 11 s on 16 vCPUs (AMD EPYC).", "HSE06 relaxation of the host's own cell in our DFT code (7 atoms): 36 s on 8 vCPUs (AMD EPYC).", "HSE06 band edges of the host in our DFT code (7 atoms): 19 s on 8 vCPUs (AMD EPYC).", "HSE06 relaxation, with a search for lower states, in our DFT code, 3 runs (63 atoms): 23 to 26 s each on one H100.", "HSE06 relaxation, with a search for lower states, in our DFT code, 4 runs (63 atoms): 19 to 61 s each on one H200.", "DD-RSH-CAM single point, with a search for lower states, in our DFT code (63 atoms): 296 s on 8 vCPUs (AMD EPYC).", "DD-RSH-CAM relaxation, with a search for lower states, in our DFT code (63 atoms): 214 s on 8 vCPUs (AMD EPYC).", "DD-RSH-CAM band edges of the host in our DFT code (7 atoms): 19 s on 16 vCPUs (AMD EPYC).", "DD-RSH-CAM relaxation of the host's own cell in our DFT code (7 atoms): 60 s on 8 vCPUs (AMD EPYC).", "DD-RSH-CAM band edges of the host in our DFT code (7 atoms): 63 s on 8 vCPUs (Intel Xeon).", "DD-RSH-CAM relaxation, with a search for lower states, in our DFT code, 5 runs (63 atoms): 33 to 79 s each on one H200.", "DD-RSH-CAM relaxation, with a search for lower states, in our DFT code, 2 runs (63 atoms): 37 to 54 s each on one H100.", "HSE06 single point, with a search for lower states, in our DFT code (63 atoms): 17 s on one H200.", "DD-RSH-CAM single point, with a search for lower states, in our DFT code (63 atoms): 37 s on one H200."]}